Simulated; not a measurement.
{"formula": "PbCd2CoF8", "space_group": "P2/m", "property": "band gap", "method": {"name": "HSE06, without phonons or spin–orbit coupling, but for the values that name the coupling", "program": "dft", "known_error": "In our tests on 44 magnetic insulators of 3d metals, HSE06 missed the measured gap, mostly an edge of absorption, by 0.7 eV on average, and was usually too wide."}, "notes": ["Whether the gap is direct is judged in the zone of the magnetic cell, which is twice as large as the crystal's primitive cell and folds its bands.", "Excitations within a partly filled d shell can absorb light far below this gap.", "That is with the moments along c, and is only an estimate, since a magnet's band edges may be other states in the two methods.", "The remaining notes are on the crystal's structure and ground state.", "r²SCAN+U can choose the wrong magnetic order, or give one to a crystal that really has none."], "caution": "The crystal's structure or ground state is in some doubt; see the notes after the results.", "values": {"band_gap_eV": 4.58, "gap_type": "indirect", "least_direct_gap_eV": 4.64, "band_gap_with_spin_orbit_eV": 4.47, "sizes_of_the_largest_moments_within_atomic_spheres_μB": {"Co": 2.72}}, "structure": {"cell": {"a": 3.948, "b": 7.517, "c": 5.418, "beta": 86.74}, "sites": [["Pb", "1a", 0, 0, 0], ["Cd", "2l", 0.5, 0.2665, 0.5], ["Co", "1b", 0, 0.5, 0], ["F", "2m", 0.5127, 0, 0.7269], ["F", "2n", 0.4621, 0.5, 0.7689], ["F", "4o", 0.023, 0.2801, 0.2501]], "relaxed_in": "r²SCAN+U (U = 2.3 eV on Co)", "starting_structure": "a calculated one from the Alexandria database"}, "ground_state": {"method": "r²SCAN+U", "program": "dft", "energy_above_hull_meV_per_atom": 53, "band_gap_eV": 3.67, "band_gap_with_spin_orbit_eV": 3.56, "magnetic_order": "antiferromagnetic"}, "notes_on_the_results": {"notes": ["The gap with spin–orbit coupling is HSE06's, less the 0.11 eV that the coupling takes from the gap in r²SCAN+U on this structure.", "The remaining notes are on the crystal's structure and ground state.", "The crystal's relaxation moved far from the starting structure."]}, "run_times": {"this_property": ["HSE06 single point with band energies (24 atoms, 20 k-points, bands at 4 k-points, spin-polarised): 81 s on 16 vCPUs (Intel Xeon)."]}}